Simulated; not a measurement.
{"formula": "CeMnH5", "space_group": "Cmcm", "property": "electric field gradients and quadrupole couplings", "method": {"name": "r²SCAN", "program": "dft", "known_error": "In our tests on 74 crystals, none a known magnet or with a U, 83 quadrupole couplings lay typically 10% from the measured ones, but small ones can be far off, and in four salts with nearly degenerate d orbitals Fe's Mössbauer splittings were mostly 1.6 to 3 times too large."}, "notes": ["The gradients are for atoms at rest. Vzz is the tensor's principal value of largest size. A coupling is the size of eQVzz/h, for the isotope's tabulated quadrupole moment Q (Stone, IAEA, INDC(NDS)-0833, 2021). A site's number counts its element's sites in the structure's order.", "Spin–orbit coupling is left out, which can move the gradients at and beside Ce. In our tests it moved some heavy elements' by next to nothing, and Bi's in Bi₂Se₃ by over half.", "The gradients are those of the magnetic state, whose order, uneven filling of the orbitals or slight distortion can give a site a gradient or an asymmetry that the structure's symmetry forbids. Where it makes a site's atoms differ, the largest is given. An NQR line leaves out the hyperfine field of that order, which would split it.", "Our tests had no ²H.", "The remaining notes are on the crystal's structure and ground state.", "r²SCAN leaves the 4f electron of trivalent Ce at the Fermi level, which can make an insulator a metal. A partly filled 4f shell has several states in r²SCAN, and a calculation can end in one that is up to 0.1 eV per atom above the lowest.", "r²SCAN can give a metal moments that are too large, or that the real one lacks, and can choose the wrong order."], "caution": "The crystal's structure or ground state is in some doubt; see the notes after the results.", "values": {"sites": {"Ce": {"Vzz_1e21_V_per_m2": null}, "Mn": {"Vzz_1e21_V_per_m2": 11.1, "asymmetry": 0.23, "Vzz_axis": "towards a neighbouring H", "isotope": "55Mn", "quadrupole_coupling_size_MHz": 88.3, "highest_NQR_line_MHz": 26.2}, "H1": {"Vzz_1e21_V_per_m2": 0.74, "asymmetry": 0.06, "isotope": "2H", "quadrupole_coupling_size_MHz": 0.051, "highest_NQR_line_MHz": 0.039}, "H2": {"Vzz_1e21_V_per_m2": 0.79, "asymmetry": 0.39, "isotope": "2H", "quadrupole_coupling_size_MHz": 0.055, "highest_NQR_line_MHz": 0.046}}}, "structure": {"cell": {"a": 4.809, "b": 7.968, "c": 6.21}, "sites": [["Ce", "4c", 0, 0.3486, 0.25], ["Mn", "4a", 0, 0, 0], ["H", "4c", 0, 0.9023, 0.25], ["H", "16h", 0.2477, 0.3775, 0.5726]], "relaxed_in": "r²SCAN", "starting_structure": "a guess, made by putting other elements into another crystal's structure, and relaxing or resizing it with learned potentials"}, "ground_state": {"method": "r²SCAN", "program": "dft", "energy_above_hull_meV_per_atom": 10, "magnetic_order": "ferrimagnetic"}, "notes_on_the_results": {"notes": ["In 10²¹ V/m², Vzz comes out as +13.7 (asymmetry 0.12) at Ce. That isn't given as a value, since the f shell may be partly filled, and this calculation can't be relied on for which of its orbitals are filled.", "By Löwdin's projections, Mn's d orbitals hold 5.96 electrons, and dxy + dx²−y² − (dxz + dyz)/2 − dz² is +0.28, with z along the axis of Vzz. These counts move charge from anions to cations, so they compare only between sites with like neighbours, and to about 0.03 electron. A positive imbalance makes Vzz more positive, but uneven p orbitals, which aren't counted, often outweigh it.", "At H1 and H2, a coarser mesh of k-points may change the gradient by up to a quarter, or by 0.04 × 10²¹ V/m² where it is small.", "The remaining notes are on the crystal's structure and ground state.", "The crystal's relaxation began in space group C2/m with 14 atoms in the primitive cell, and ended within 0.03 Å of the higher symmetry of space group Cmcm.", "The ground state's bands, in r²SCAN, touch or overlap only slightly, and that functional can close a real gap."]}, "run_times": {"this_property": ["r²SCAN single point with electric field gradients, 2 runs (14 atoms, spin-polarised): 1.9 min (1,536 k-points) and 2.5 min (768 k-points) on 16 vCPUs (Intel Xeon).", "r²SCAN single point (14 atoms, 768 k-points, spin-polarised): 2.2 min on 16 vCPUs (Intel Xeon).", "Together these used 1.8 vCPU-hours."]}}